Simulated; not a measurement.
{"formula": "TiTaCuAu", "space_group": "P4mm", "property": "plasma frequency and Fermi velocity", "method": {"name": "r²SCAN", "program": "The DFT code and BoltzTraP2 26.3.1", "known_error": "In our tests on 28 metals, its plasma frequencies missed the measured ones by 13% in the median and were mostly too high, most of all in the magnets Fe and FeSn, at 1.7 and 2.6 times the measured."}, "notes": ["BoltzTraP2 interpolated the bands from 288 irreducible k-points. The sums over the Fermi surface are at 300 K, without spin–orbit coupling. The plasma frequency is Drude's, unscreened. All electrons are taken to have one mean free path λ, which isn't calculated. Correlations that make electrons heavier are left out."], "structure": {"cell": {"a": 3.229, "c": 6.046}, "sites": [["Ti", "1a", 0, 0, 0], ["Ta", "1b", 0.5, 0.5, 0.2832], ["Cu", "1a", 0, 0, 0.5135], ["Au", "1b", 0.5, 0.5, 0.7526]], "relaxed_in": "r²SCAN", "starting_structure": "a calculated one from the Alexandria database"}, "values": {"plasma_frequency_eV": 3.33, "rms_fermi_velocity_1e5_m_per_s": 4.15, "resistivity_times_mean_free_path_1e-16_ohm_m2": 19.5, "lowest_plasma_frequency_eV": 1.67, "highest_plasma_frequency_eV": 3.91, "resistivity_times_mean_free_path_along_best_axis_1e-16_ohm_m2": 14.2, "resistivity_times_mean_free_path_along_worst_axis_1e-16_ohm_m2": 79.3}, "ground_state": {"method": "r²SCAN", "program": "dft", "energy_above_hull_meV_per_atom": 48, "magnetic_order": "none"}, "notes_on_the_results": {"notes": ["The plasma frequency is 3.91 eV in the ab plane and 1.67 along c, with a root mean square of 3.33. On their own k-mesh, these sums have 0.39 states per eV and atom at the Fermi level.", "The resistivity times λ is 14.2 × 10⁻¹⁶ Ω m² in the ab plane and 79.3 along c, with a harmonic mean of 19.5."]}, "run_times": {"this_property": ["r²SCAN single point with band energies, 3 runs (4 atoms, 720 k-points): from 14 s (bands at 126 k-points) to 22 s (bands at 320 k-points) on 4 vCPUs (AMD EPYC), summing to 51 s.", "BoltzTraP2, band interpolation and Boltzmann transport, 2 runs (4 atoms, 4 bands): 4 s (126 irreducible k-points) and 4 s (288 irreducible k-points) on 4 vCPUs (Intel Xeon).", "Together these used 3.9 vCPU-minutes."]}}